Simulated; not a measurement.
{"formula": "Ba2GeP2", "space_group": "P2_1/c", "property": "Bader charges", "method": {"name": "r²SCAN+rVV10, with Bader's analysis of the density", "program": "our DFT code", "known_error": "In our tests on over 100 crystals, our DFT code's and VASP's mean charges of an element differed by 0.01 e in the median, and by about 0.3 e at most, in perchlorates, where our DFT code's match a calculation with all the electrons."}, "notes": ["Sites are numbered by element in the order of the structure's list, and are given only where an element's atoms differ by 0.05 e or more.", "A Bader charge is not an oxidation state: in a salt it's usually smaller, and in an alloy it also counts how the atoms share the space.", "Our own script averages the atoms' charges, and gives any maximum of the density on a bond between two like atoms of a non-metal or metalloid to those atoms."], "caution": "The crystal's structure or ground state is in some doubt; see the notes after the results.", "structure": {"cell": {"a": 8.56, "b": 9.533, "c": 7.495, "beta": 105.97}, "sites": [["Ba", "4e", 0.0075, 0.1428, 0.261], ["Ba", "4e", 0.4805, 0.6628, 0.0994], ["Ge", "4e", 0.357, 0.0296, 0.9738], ["P", "4e", 0.2368, 0.5989, 0.6581], ["P", "4e", 0.2447, 0.096, 0.6727]], "relaxed_in": "r²SCAN+rVV10", "starting_structure": "a calculated one from the Materials Project"}, "values": {"mean_charges_e": {"Ba": 1.33, "Ge": 0.04, "P": -1.34}, "charges_of_unlike_sites_e": {"Ba1": 1.37, "Ba2": 1.28}, "mean_basin_volumes_Å3": {"Ba": 27.8, "Ge": 21.8, "P": 34.8}}, "ground_state": {"method": "r²SCAN+rVV10", "program": "our DFT code", "energy_above_hull_meV_per_atom": 0, "magnetic_order": "none"}, "notes_on_the_results": {"notes": ["The remaining notes are on the crystal's structure and ground state.", "At its size, the gap in r²SCAN+rVV10 is typically 20 to 40% too narrow, by our tests, and can be under half the real one."]}, "run_times": {"this_property": ["Our DFT code, r²SCAN+rVV10 single point with Bader charges (20 atoms, 72 k-points): 24 s on 16 vCPUs (AMD EPYC)."]}}